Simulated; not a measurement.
{"formula": "BiVO4", "space_group": "I4_1/a", "property": "point defect", "of": {"defect": "Si on V's site"}, "method": {"name": "r²SCAN supercell at one k-point, searched from several starting structures in PBEsol, relaxed in VASP, given its energies by single points in our DFT code, corrected for its size, and set against HSE06's band edges", "program": "VASP 6.6.1 for the supercells' structures, with our DFT code for their energies, our DFT code for the band edges and the permittivity, and pydefect 0.10.1 for the correction", "known_error": "Twenty-four acceptors' levels were 0.26 eV from measured ones on average, and mostly too deep; formation energies were 0.5 eV off for Schottky and Frenkel pairs, nearly all in halides, and a like calculation of neutral oxygen vacancies was 0.8 eV off. All those tests but the oxygen vacancies' had VASP's energies for the supercells, and not our DFT code's. The cells weren't relaxed again in our DFT code, which would usually change the energies only slightly."}, "notes": ["Charges from +3 to −1 were calculated, in a supercell of 60 atoms whose images lie 10.0 Å apart. There, at one mean-value k-point, away from Γ, VASP relaxed 13 defect structures with PBEsol, and then, with r²SCAN, the best at each charge that the defect held. A relaxation stops, often at its first step in the second functional, once it is predicted to gain under 4 meV more in the first or 8 meV in the second, and that gain is counted. One that runs out of steps may have up to 50 meV left. The size correction (after Kumagai and Oba) uses a static permittivity of 67 to 90 by axis.", "The remaining notes are on the crystal's structure and ground state.", "With spin–orbit coupling a gap in r²SCAN is usually too narrow, so it needn't be nearer the real one than the gap without."], "caution": "Some of these results are doubtful; see the notes after them.", "structure": {"origin_choice": 2, "cell": {"a": 5.121, "c": 11.621}, "sites": [["Bi", "4a", 0, 0.25, 0.125], ["V", "4b", 0, 0.25, 0.625], ["O", "16f", 0.1391, 0.0011, 0.7037]], "relaxed_in": "r²SCAN", "starting_structure": "a calculated one from the Materials Project"}, "values": {"host_band_gap_eV": 3.29, "stable_charges": [1, -1], "further_charges_may_be_stable": true, "transition_levels": [{"charges": "+1/-1", "above_valence_band_eV": 0.4, "below_conduction_band_eV": 2.89}], "formation_energy_with_fermi_level_at_valence_band_top_eV": {"+1": null, "-1": 2.26}, "formation_energy_with_fermi_level_in_mid_gap_eV": 0.62, "growth_for_these_energies": {"favours_the_defect": "most", "chemical_potentials_from_elements_at_0_K_eV": {"Si": -6.86, "V": -6.39}, "in_equilibrium_with": ["O₂ gas at 1000 K and 1 bar", "solid SiO₂ from the Materials Project", "solid Bi₄Si₃O₁₂ from the Materials Project"]}}, "ground_state": {"method": "r²SCAN", "program": "our DFT code", "energy_above_hull_meV_per_atom": 0, "magnetic_order": "none"}, "notes_on_the_results": {"notes": ["Aligned by the mean electrostatic potential, HSE06's valence-band top lies 0.46 eV below r²SCAN's, and its conduction-band bottom 0.42 eV above r²SCAN's, whose gap is 2.41 eV with the supercell's settings. These values leave out spin–orbit coupling, which narrows the ground state's gap by 0.14 eV. Unless it is said below, a deep level stays put while those edges move, so its depth changes by that edge's shift.", "The formation energies and levels are from single points in our DFT code with r²SCAN, at the same k-point, on the structures that VASP relaxed: the perfect cell's and the defect's at charges of +2, +1 and −1, and also as the trapped hole distorts it. The elements' energies are our DFT code's too, as the chemical potentials are. The structures, the spins, the orbitals that decide which states count and the relaxation that follows a capture are VASP's. So are r²SCAN's own gap and band edges above.", "The level (+1/−1) takes more than one electron at once, but there the charge 0 lies 0.06 eV higher with its hole self-trapped (and its self-interaction taken out), so near that a negative U isn't shown.", "At a charge of −1, it has 4 O at 1.67 Å, where V had 4 O at 1.72 Å. At a charge of +1, it has 5 O at 1.63 to 1.78 Å, where V had 4 O at 1.72 Å, and lies 0.7 Å off the site, and one O atom has moved 1.0 Å towards the defect's site.", "The following capture's numbers are only for information, and aren't settled, since one of its two states is never stable. At a charge of 0 the defect can capture an electron from the conduction-band bottom, which frees 2.95 eV. The atoms then move, by 4.2 amu^½ Å in mass-weighted distance, and give 1.10 eV to phonons, so the emission peaks at 1.85 eV. Of that relaxation, 0.37 eV is the correction for the cell's size, mostly for the ions' polarisation beyond it. The motion and its forces are only those within the cell. By the forces that set off that motion, the phonons' mean energy is 54 meV, and so the Huang–Rhys factor is 20. That makes the band 0.57 eV wide at half its height in the cold, and 0.65 eV at 300 K. The two states' parabolas cross 0.78 eV up, which is the classical barrier to capture without light. Any error in HSE06's gap passes into these energies. This capture is at the level (0/−1), 0.34 eV above the valence-band top and 2.95 eV below the conduction-band bottom. That isn't among the levels above, since the state at a charge of 0 misses being stable by 0.06 eV where it comes nearest. In that state the hole traps itself. 66% of its orbital is on one O, with 14% on another O nearby. The first O's bond to Si, of 1.67 Å, hardly changes, and its 2 bonds to Bi, of 2.36 to 2.47 Å, lengthen by between 0.23 and 0.29 Å.", "A state at a charge of +2 isn't counted, since this method can't put a further, loosely held hole on the same footing as the trapped first one.", "With the Fermi level at the valence-band top, the formation energy is 1.93 eV at a charge of 0. By these runs that charge is never stable.", "O₂ is taken as no richer than at 1000 K and 1 bar, and all else is at 0 K. With the Fermi level less than 1.03 eV below the conduction-band bottom its energy is below zero, so it would form until it had pushed the Fermi level back.", "This Si has no valence electron left to give once the defect's charge is −1, so at +1 the further holes are on the host's atoms, some of which may have formed a new bond. Only the nearest neighbours are listed, so longer bonds may be left out. In such a compound of Bi and V, HSE06's gap may be too wide as well as too narrow, and the levels' depths err with it. The edges' error also passes into the formation energies of charged states, and of those with a shallow or localised carrier.", "With two or more holes, this defect may have a lower structure than the search found, since two O atoms can then bond, and not every pair was tried. So the values that this is likeliest to change aren't given, and the others are for the structures that were found.", "The remaining notes are on the crystal's structure and ground state.", "The crystal's relaxation began in space group C2/c with 12 atoms in the primitive cell, and ended within 0.03 Å of the higher symmetry of space group I4_1/a.", "Without spin–orbit coupling, a wide gap in r²SCAN of an oxide of Bi is typically within about 10% of the measured edge of absorption."]}, "run_times": {"this_property": ["Our DFT code, r²SCAN single point, 7 runs: from 6 s (12 atoms, 75 k-points) to 49 s (60 atoms, 1 k-point, spin-polarised, charged cell) on 4 vCPUs, summing to 3.2 min.", "Our DFT code, r²SCAN single point with band energies (12 atoms, 75 k-points, bands at 125 k-points): 9 s on 16 vCPUs (AMD EPYC).", "Our DFT code, r²SCAN single point with band energies, 2 runs (12 atoms, 128 k-points): 12 s (bands at 4 k-points) and 13 s (bands at 15 k-points) on 4 vCPUs.", "Our DFT code, HSE06 single point with band energies (12 atoms, 75 k-points, bands at 7 k-points): 92 s on 16 vCPUs (AMD EPYC).", "Our DFT code, r²SCAN DFPT Γ-point phonons, permittivity and Born charges with their ground state (12 atoms, 96 k-points, further k-points of its own for the field's response): 28 s on 16 vCPUs (AMD EPYC).", "Our DFT code, r²SCAN DFPT Γ-point phonons with their ground state (12 atoms, 384 k-points): 54 s on 16 vCPUs (AMD EPYC).", "pydefect, finite-size charge corrections, 18 runs: 2 to 3 s each on 4 vCPUs, summing to 47 s.", "Its runs, timed or not, include those on the perfect crystal, and any on an element, but not those behind its hull of competing phases."]}}